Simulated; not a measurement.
{"formula": "CaMg2Au4", "space_group": "Immm", "property": "relaxed structure and formation energy", "method": {"name": "r²SCAN", "program": "dft", "known_error": "On alloys and other crystals with few anions or none in our tests, it missed measured formation enthalpies by 0.05 eV per atom and volumes by 1.5% on average. Its competing phases and elements may have used any of our builds. Put on one zero, their energies agreed within 0.13 meV per atom in nine of ten, but about one magnetic run in fifty ended in another state."}, "notes": ["A learned potential took the relaxation's first steps, and DFT finished it. No distortion of lower symmetry was looked for, except any that an order of spins or orbitals brings, so the crystal may be unstable against one.", "The values with spin–orbit coupling rest on a further run, with no atom moved. All the others leave it out.", "The hull is built from a list of measured and predicted phases of these elements, in the same method. Most of those were relaxed by a learned potential and then loosely by DFT, which in a few left the potential's cell as it was.", "In our tests the cohesive energies of 22 transition metals missed by 0.4 eV per atom on average, and a compound carries its elements' errors in proportion.", "The states at the Fermi level are averaged over about 0.1 eV.", "A label such as Au1 counts that element's sites, in the structure's order.", "The formation energy is relative to fcc Ca, hcp Mg and fcc Au."], "structure": {"cell": {"a": 3.437, "b": 4.408, "c": 18.83}, "sites": [["Ca", "2a", 0, 0, 0], ["Mg", "4j", 0.5, 0, 0.3068], ["Au", "4i", 0, 0, 0.4274], ["Au", "4j", 0.5, 0, 0.163]], "relaxed_in": "r²SCAN", "before_relaxation": {"source": "a calculated one from the Alexandria database", "space_group": "Immm", "cell": {"a": 3.516, "b": 4.426, "c": 18.976}, "sites": [["Ca", "2a", 0, 0, 0], ["Mg", "4j", 0.5, 0, 0.3078], ["Au", "4i", 0, 0, 0.4272], ["Au", "4j", 0.5, 0, 0.1647]]}}, "values": {"formation_energy_eV_per_atom": -0.626, "energy_above_hull_meV_per_atom": 50, "cohesive_energy_eV_per_atom": 3.37, "band_gap_eV": 0.0, "states_at_fermi_level_per_eV_per_atom": 0.29, "unenhanced_sommerfeld_coefficient_mJ_per_K2_per_mol_of_atoms": 0.68, "density_g_per_cm3": 10.2, "volume_Å3_per_atom": 20.38, "magnetic_order": "none", "formation_energy_with_spin_orbit_eV_per_atom": -0.628, "band_gap_with_spin_orbit_eV": 0.0, "states_at_fermi_level_with_spin_orbit_per_eV_per_atom": 0.3, "dimensions_of_bonding": 3, "is_polar": false, "nearest_neighbours_Å": {"Mg–Au": 2.71, "Au–Au": 2.74, "Ca–Au": 3.11}, "neighbours": {"Ca": "12 Au (8 at 3.11 and 4 at 3.52 Å) and 2 Ca at 3.44 Å", "Mg": "7 Au (1 at 2.71 and 6 at 2.85 Å)", "Au1": "5 Au (1 at 2.74, 2 at 2.78 and 2 at 3.44 Å), 2 Mg at 2.85 Å and 4 Ca at 3.11 Å", "Au2": "5 Mg (1 at 2.71 and 4 at 2.85 Å), 4 Au (2 at 2.78 and 2 at 3.44 Å) and 2 Ca at 3.52 Å"}, "shortest_distances_of_other_pairs_Å": {"Mg–Mg": 3.44}, "lowest_mixture_of_other_formulas": [{"formula": "MgAu", "space_group": "Pm-3m", "share_of_atoms": 0.571, "formation_energy_eV_per_atom": -0.61, "structure_is_from": "the Materials Project"}, {"formula": "CaAu2", "space_group": "Imma", "share_of_atoms": 0.429, "formation_energy_eV_per_atom": -0.763, "structure_is_from": "the Materials Project"}], "energy_above_that_mixture_meV_per_atom": 50}, "notes_on_the_results": {"notes": ["Another structure of this formula, one from Alexandria in space group I4/mmm, lies 45 meV per atom below the crystal. That structure has a formation energy of −0.671 eV per atom and 19.6 Å³ per atom, and is listed with 7 atoms in its primitive cell. On its own mesh of k-points, that structure's gap is zero in r²SCAN.", "No lower state came from starting with parallel spins."]}, "run_times": {"relaxation_and_ground_state": ["The learned potential PET-MAD, first guess at the structure, which DFT may not use (7 atoms): 21 s on 4 vCPUs (Intel Xeon).", "r²SCAN single point, 5 runs (7 atoms): from 11 s (240 k-points, light settings) to 27 s (240 k-points, spin-polarised, light settings) on 4 vCPUs, summing to 87 s.", "r²SCAN relaxation (7 atoms, 336 k-points, 5 steps): 11 s on 16 vCPUs (AMD EPYC).", "r²SCAN single point with band energies (7 atoms, 400 k-points, bands at 286 k-points): 8 s on 16 vCPUs (AMD EPYC).", "r²SCAN single point with density of states (7 atoms, 200 k-points, 1,600-point k-mesh for the density of states): 11 s on 16 vCPUs (AMD EPYC).", "r²SCAN+SOC single point with density of states (7 atoms, 200 k-points, 1,600-point k-mesh for the density of states): 24 s on 16 vCPUs (AMD EPYC).", "Together these used 22 vCPU-minutes."]}}